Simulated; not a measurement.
{"formula": "ZnMoO4", "space_group": "P2/c", "property": "surface energy and band edges", "of": {"face": "(0 0 1)", "termination": "O, with O at 0.17 Å and ZnMo at 0.93 Å beneath it as cut"}, "method": {"name": "r²SCAN on a slab, with HSE06 for the band edges that are marked so", "program": "dft", "known_error": "In our tests on ten faces, ionisation energies were on average 0.4 eV off in HSE06 and 0.8 in r²SCAN, and up to 1.1 and 1.7 too low (MgO), and seven faces' affinities 0.3 and 0.4 eV off on average, and up to 0.9 and 1.2; the surface energy is untested."}, "notes": ["The cut breaks 7.4 Mo–O (1.88 Å) and 7.4 Zn–O (2.06 Å) bonds per nm², for the two new faces together.", "The slab is bare and stoichiometric. A learned potential (PET-OMat) chose its cut and starting positions, from which r²SCAN relaxed it, with its middle held. A reconstruction may have been missed.", "The remaining notes are on the crystal's structure and ground state.", "The gap in r²SCAN is typically 20 to 30% too narrow, by our tests."], "caution": "Some of these results are doubtful; see the notes after them.", "structure": {"cell": {"a": 4.677, "b": 5.742, "c": 4.869, "beta": 90.12}, "sites": [["Zn", "2e", 0, 0.1873, 0.25], ["Mo", "2f", 0.5, 0.6898, 0.25], ["O", "4g", 0.2444, 0.1233, 0.5942], ["O", "4g", 0.2825, 0.3945, 0.0598]], "relaxed_in": "r²SCAN", "starting_structure": "a calculated one from the Materials Project", "slab": {"atoms": 120, "thickness_A": 24.3, "surface_cell": {"a": 5.74, "b": 9.35, "gamma": 90.0}}}, "values": {"surface_energy_J_per_m2": 0.77, "ionisation_energy_eV": 8.31, "electron_affinity_eV": 5.78, "ionisation_energy_hse06_eV": 9.14, "electron_affinity_hse06_eV": 5.58, "gap_at_face_eV": 2.53, "tensile_surface_stress_averaged_over_directions_N_per_m": -0.3, "outer_atoms_move_out_from_slab_middle_A": {"O": {"least": 0.23, "greatest": 0.54}}}, "ground_state": {"method": "r²SCAN", "program": "dft", "energy_above_hull_meV_per_atom": 0, "magnetic_order": "none"}, "notes_on_the_results": {"notes": ["Relaxing forms new Zn–O bonds of 1.97 Å in place of severed ones, and doubles the face's cell.", "It moves O atoms by up to 2.3 Å, so the values are of a face that has rearranged, and may no longer end as it was cut."]}, "run_times": {"this_property": ["The learned potential PET-OMat, first guess at the structure, which DFT may not use (12 atoms): 7 s on 4 vCPUs (Intel Xeon).", "The learned potential PET-OMat, screening and relaxations of candidate slabs, 3 runs (at most 128 atoms): from 2.3 min (1 face) to 5.5 min (14 faces) on 16 vCPUs, summing to 12 min.", "r²SCAN relaxation in a fixed cell (24 atoms, 16 k-points, cell with vacuum, 5 steps): 19 s on 4 vCPUs (Intel Xeon 6975P-C).", "r²SCAN relaxation in a fixed cell, 5 runs (cell with vacuum): from 13 s (36 atoms, 16 k-points, 4 steps) to 60 s (120 atoms, 6 k-points, 8 steps) on 16 vCPUs (AMD EPYC), summing to 2.6 min.", "r²SCAN single point, 6 runs: from 6 s (12 atoms, 81 k-points) to 22 s (48 atoms, 4 k-points, cell with vacuum) on 4 vCPUs, summing to 76 s.", "r²SCAN single point, 6 runs (cell with vacuum): from 10 s (48 atoms, 9 k-points) to 1.8 min (72 atoms, 12 k-points) on 16 vCPUs, summing to 4.0 min.", "r²SCAN single point with band energies, 3 runs (cell with vacuum): from 23 s (36 atoms, 25 k-points, bands at 38 k-points) to 2.1 min (120 atoms, 12 k-points, bands at 22 k-points) on 16 vCPUs (AMD EPYC), summing to 3.1 min.", "r²SCAN single point with band energies, 2 runs (12 atoms, bands at 1 k-point): 5 s (72 k-points) and 5 s (54 k-points) on 4 vCPUs (AMD EPYC).", "HSE06 single point with band energies (12 atoms, 72 k-points, bands at 3 k-points): 23 s on 16 vCPUs (AMD EPYC).", "HSE06 single point, 3 runs (cell with vacuum): from 58 s (24 atoms, 9 k-points) to 1.7 h (72 atoms, 6 k-points) on 16 vCPUs (AMD EPYC), summing to 1.8 h.", "Together these used 35 vCPU-hours.", "These runs were for 3 cuts of its faces together."]}}